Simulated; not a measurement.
{"formula": "CuCrRhSe4", "space_group": "Imma", "property": "electric field gradients and quadrupole couplings", "method": {"name": "r²SCAN", "program": "dft", "known_error": "In our tests on 74 crystals, none a known magnet or with a U, 83 quadrupole couplings lay typically 10% from the measured ones, but small ones can be far off, and in four salts with nearly degenerate d orbitals Fe's Mössbauer splittings were mostly 1.6 to 3 times too large."}, "notes": ["The gradients are for atoms at rest. Vzz is the tensor's principal value of largest size. A coupling is the size of eQVzz/h, for the isotope's tabulated quadrupole moment Q (Stone, IAEA, INDC(NDS)-0833, 2021). A site's number counts its element's sites in the structure's order.", "The gradients are those of the magnetic state, whose order, uneven filling of the orbitals or slight distortion can give a site a gradient or an asymmetry that the structure's symmetry forbids. Where it makes a site's atoms differ, the largest is given. An NQR line leaves out the hyperfine field of that order, which would split it.", "The remaining notes are on the crystal's structure and ground state.", "Without a U, r²SCAN can turn an insulating sulfide or selenide with moments into a metal, as r²SCAN did GaV₄S₈ in our tests, though most such metals had no gap in HSE06 either.", "r²SCAN can give a metal moments that are too large, or that the real one lacks, and can choose the wrong order."], "caution": "Some of these results are doubtful; see the notes after them.", "values": {"sites": {"Cu": {"Vzz_1e21_V_per_m2": -0.06, "asymmetry": 0.49, "Vzz_axis": "along b", "isotope": "63Cu", "quadrupole_coupling_size_MHz": 0.32, "highest_NQR_line_MHz": 0.166}, "Cr": {"Vzz_1e21_V_per_m2": 0.61, "asymmetry": 0.43, "isotope": "53Cr", "quadrupole_coupling_size_MHz": 2.2, "highest_NQR_line_MHz": 1.13}, "Rh": {"Vzz_1e21_V_per_m2": 2.31, "asymmetry": 1.0}, "Se1": {"Vzz_1e21_V_per_m2": 9.86, "asymmetry": 0.06}, "Se2": {"Vzz_1e21_V_per_m2": -9.98, "asymmetry": 0.05}}}, "structure": {"cell": {"a": 7.188, "b": 7.431, "c": 10.303}, "sites": [["Cu", "4e", 0, 0.25, 0.6294], ["Cr", "4c", 0.25, 0.25, 0.25], ["Rh", "4a", 0, 0, 0], ["Se", "8h", 0, 0.0143, 0.2424], ["Se", "8i", 0.2324, 0.25, 0.0059]], "relaxed_in": "r²SCAN", "starting_structure": "a calculated one from the Materials Project"}, "ground_state": {"method": "r²SCAN", "program": "dft", "energy_above_hull_meV_per_atom": 7, "magnetic_order": "ferromagnetic"}, "notes_on_the_results": {"notes": ["At Cu, a coarser mesh of k-points changes the gradient by 36%.", "By Löwdin's projections, Cu's d orbitals hold 9.70 electrons, and dxy + dx²−y² − (dxz + dyz)/2 − dz² is 0.00, with z along the axis of Vzz. These counts move charge from anions to cations, so they compare only between sites with like neighbours, and to about 0.03 electron. A positive imbalance makes Vzz more positive, but uneven p orbitals, which aren't counted, often outweigh it.", "At Cr, Rh, Se1 and Se2, a coarser mesh of k-points may change the gradient by up to a quarter, or by 0.04 × 10²¹ V/m² where it is small.", "Where the asymmetry is near 1, Vzz's sign and axis say little."]}, "run_times": {"this_property": ["r²SCAN single point with electric field gradients, 2 runs (14 atoms, spin-polarised): 47 s (7×7×7 k-mesh) and 1.8 min (9×9×9 k-mesh) on 16 vCPUs (AMD EPYC).", "r²SCAN single point (14 atoms, 384 k-points, spin-polarised): 67 s on 16 vCPUs (AMD EPYC).", "Together these used 59 vCPU-minutes."]}}